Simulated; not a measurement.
{"property": "capture of carriers at a defect's level", "host": "α-Al₂O₃", "formula": "Al2O3", "space_group": "R-3c", "defect": "Ca on a site of Al next to an interstitial H", "symbol": "Ca_Al–H_i", "level": "(-1/-2)", "method": "Every value is calculated by DFT, and not measured, in our plane-wave PAW DFT code. Each is under its method's name: the screened hybrid HSE06; DD-r²SCAN, which is r²SCAN with a share of 1/ε∞ = 0.322 of unscreened exact exchange; the middle-range hybrid HISS; or plain r²SCAN, whose gap is too narrow. The cell has 190 sites, on r²SCAN's lattice, with one mean-value k-point and smooth cutoffs centred on 510 eV (HSE06 and HISS) and 540 eV (DD-r²SCAN and r²SCAN). Each charge's start came from a search of many sites, shapes and spins in r²SCAN and HSE06, on an earlier build. HSE06 relaxed those starts. To find two states that a downhill path joins, one charge's structure is then given the other charge and relaxed. Each method relaxed both states at those spins, and followed each along the line through the minima, with closed shells kept unpolarised. Lower electronic states were searched for at both minima's structures, and not at the other points. The points take a looser SCF tolerance than the default, which moved a test's energy by under 0.2 meV. Where the carrier leaves its orbital on the defect, the difference of the two curves is extended as a straight line. Levels have Kumagai and Oba's correction (Phys. Rev. B 89, 195205), and count from that method's own band edges. The ions beyond the cell are added, as a second vibration that a point charge displaces, to the relaxation energies, Huang–Rhys factors, light, barriers and cross-sections. Cross-sections follow Alkauskas, Yan and Van de Walle (Phys. Rev. B 90, 075202), on each method's anharmonic curves. All take HSE06's electron–phonon coupling with the bands within 26 meV of the edge, uncorrected for the cell's charge, and a point charge's Sommerfeld factor at HSE06's harmonic mean mass. That analysis is by our own code. There is no spin–orbit coupling, dispersion term, vibrational entropy or narrowing of the gap by vibrations.", "lab_check": {"result": "This kind missed most of the marks that were set before it was compared with measurements. Only its levels passed. The figures are HSE06's, mostly for Si, Ge and GaN, and no gate oxide or silicon nitride was checked.", "levels": "Passed in HSE06 and DD-r²SCAN, and missed in the other two. 55 of 57 were found, and missed by 0.13 eV on average (10% of the gap), and by up to 0.67. DD-r²SCAN's missed by 0.13, HISS's by 0.18 and r²SCAN's by 0.28. Differences within a host missed by 0.14 eV, which is 90% of their mean size, though those over 0.2 eV had the right sign in 93% of pairs. The only three in oxides (Ga₂O₃ and ZnO) were all about 0.4 eV too shallow (34 to 71% of their depth). HSE06's gaps of GaN and AlN are 8% too narrow, and the other hybrids' 5 to 16% too wide. Oxides' gaps may be further off.", "relaxation_energies": "Missed. 20 were too large by 0.17 eV on average (53% of the measured mean), as an offset and not a factor, and the other hybrids' were larger still. In GaN about 0.07 eV of that comes from how the measured ones are defined. Changes within a host were good to 28%, and those over 0.1 eV had the right sign in 96% of pairs. Ten phonon energies were 37% too low, largely as they leave out the ions beyond the cell.", "light": "Missed. All 16 energies were too low, by 0.45 eV on average (17%; DD-r²SCAN's missed by 12% and HISS's by 11%) and by up to 1.3 in ZnO, though changes over 0.2 eV within a host all had the right sign. Ten widths in GaN were within 11% on average, but their order was unreliable.", "cross_sections": "Missed badly. 30 of 44 got a value. The 16 that release under three times their relaxation energy were off by a median factor of 10, and by up to 10⁵. The other 14 were off by a median factor of about 6,000, and by up to 10¹⁰ or more, nearly all too low, as were all 7 at attractive centres.", "barriers": "Missed. The cross-sections' own had a value for only 11, which missed by 0.02 eV on average, or as much as their size. Of the 16 classical barriers on the curves, 8 were under 0.1 eV, and the rest were 0.12 to 2.3 eV. So a high barrier or a small cross-section here doesn't show that the real capture is slow."}, "known_error": "A random sample, of 69 levels of 25 defects, was repeated in HSE06 in a cell about twice as large, at one k-point. In gaps over 2 eV the levels moved by 0.3% of the gap on average, the relaxation energies by 1.5% of their mean and the barriers by 5% of theirs. In narrower gaps those were 1.3%, 7% and 27%, the last mostly in a few cases. Cross-sections typically moved under twofold, but at worst by over 10⁵ (in Ge). By the later, fuller set of those repeats, about one in nine distances between the minima, and one in seven Huang–Rhys factors, moved by 10% or more. Searching 26 crossings in all coordinates changed their barriers by about 20% of their mean, and lowered 5 by over 0.1 eV. In a small cell, VASP's HSE06 repeated 172 sums of the two relaxation energies to 0.3% of their mean in the wider gaps, and to 0.5% in the narrower. In one more it ended in another electronic state, and was 55% higher. A barrier that rests on an extended curve is rough. Searching 61 defects again, with three times the random moves, found a lower state at 7 of their 183 stable charges (4%).", "definitions": "Q is the mass-weighted distance along the straight line from the higher charge's minimum (x = 0) to the lower's (x = 1). A charge's relaxation energy is its energy at the other's structure above its own minimum. Its phonon energy is from the cell's curvature along Q about that minimum, and its Huang–Rhys factor counts the phonons in its relaxation. A barrier on the curves is the least classical energy at which the two states meet, with the carrier at its band's edge. Tunnelling or a crossing off the line can make a real activation energy far lower, and a repulsive centre's field adds to it. Marcus's is (released − λ)²/4λ, for the mean relaxation energy λ, where the two are within twofold. A capture is inverted if it releases more than the final charge's relaxation energy. Light's energies are vertical ones, between the level and that band's edge. They're given where they lie in the gap and both charges keep the carrier on the defect, and don't show that it glows. A width is at half height, for a Gaussian. It takes one vibration along the line for all those in the cell, and so is narrower than they would give wherever soft and stiff ones both take part. A cross-section is for direct capture by many phonons alone, into one final structure, and is the coefficient over √(3kT/m), with the density-of-states mass. It leaves out capture through excited or hydrogen-like states, other vibrations, Auger capture and light, so a real one can be far larger. The carrier is taken to be in its band, though many oxides trap holes by themselves. A host's atom between the sites, with an empty site beside it, has sometimes just swung aside by about 1 Å, with its bonds whole. A small v is a vacancy.", "notes_with_values_in_HSE06_unless_they_name_another_method": ["Some of these results are doubtful; see the notes after them."], "band_gap_eV": {"HSE06": 8.11, "DD-r²SCAN": 10.15, "HISS": 9.45, "r²SCAN": 7.15}, "level_above_valence_band_eV": {"HSE06": 5.19, "DD-r²SCAN": 6.32, "HISS": 5.83, "r²SCAN": 4.45}, "distance_between_the_minima_u½Å": {"HSE06": 2.71, "DD-r²SCAN": 2.82, "HISS": 2.82, "r²SCAN": 2.71}, "longest_move_of_an_atom_Å": {"HSE06": 0.29, "DD-r²SCAN": 0.31, "HISS": 0.31, "r²SCAN": 0.29}, "part_of_each_relaxation_energy_from_ions_beyond_the_cell_eV": 0.39, "states": [{"charge": -1, "net_spin_μB": 1, "structure_in_HSE06": "One Ca lies on a 6-fold site of Al, with 6 O at 2.07 to 2.29 Å. One H lies between the sites, with 2 Al at 1.91 to 1.99 Å and 6 O at 1.97 to 2.15 Å. Those two atoms are 2.70 Å apart.", "relaxation_energy_eV": {"HSE06": 2.48, "DD-r²SCAN": 2.74, "HISS": 2.75, "r²SCAN": 2.39}, "phonon_energy_meV": {"HSE06": 51, "DD-r²SCAN": 51, "HISS": 52, "r²SCAN": 50}, "Huang_Rhys_factor": {"HSE06": 45.0, "DD-r²SCAN": 49.0, "HISS": 49.0, "r²SCAN": 43.0}}, {"charge": -2, "net_spin_μB": 0, "structure_in_HSE06": "One Ca lies on a 6-fold site of Al, with 6 O at 2.08 to 2.28 Å and 1 H at 2.57 Å. One H lies between the sites, with 2 Al at 1.65 to 1.68 Å. Those two atoms are 2.57 Å apart.", "relaxation_energy_eV": {"HSE06": 2.45, "DD-r²SCAN": 2.65, "HISS": 2.67, "r²SCAN": 2.41}, "phonon_energy_meV": {"HSE06": 51, "DD-r²SCAN": 51, "HISS": 52, "r²SCAN": 51}, "Huang_Rhys_factor": {"HSE06": 44.0, "DD-r²SCAN": 47.0, "HISS": 48.0, "r²SCAN": 43.0}}], "electron_capture": {"reaction": "Ca_Al–H_i(-1) + e⁻ → Ca_Al–H_i(-2)", "centre": "repulsive", "energy_released_eV": {"HSE06": 2.93, "DD-r²SCAN": 3.83, "HISS": 3.61, "r²SCAN": 2.7}, "barrier_on_the_curves_eV": {"HSE06": 0.03, "r²SCAN": 0.01}, "Marcus's_barrier_eV": {"HSE06": 0.02, "DD-r²SCAN": 0.12, "HISS": 0.07, "r²SCAN": 0.01}, "emitted_light_eV": {"HSE06": 0.48, "DD-r²SCAN": 1.18, "HISS": 0.94, "r²SCAN": 0.29}, "its_width_at_0_K_eV": {"DD-r²SCAN": 0.87}, "absorbed_light_that_frees_the_carrier_eV": {"HSE06": 5.41, "DD-r²SCAN": 6.56, "HISS": 6.37, "r²SCAN": 5.08}, "direct_multiphonon_cross_section_at_300_K_cm²": {"HSE06": 4e-16, "DD-r²SCAN": 2e-17, "HISS": 8.1e-17, "r²SCAN": 6.2e-16}, "its_range_among_the_hybrids_in_decades": 1.3, "in_HSE06": {"coupling_eV_per_u½Å": 0.11, "coupling_taken_at": "Ca_Al–H_i(-2)", "Sommerfeld_factor_at_300_K": 0.011, "coefficient_at_300_K_cm³_per_s": 7.5e-09, "cross_section_cm²": {"150 K": 9.9e-17, "450 K": 7.5e-16}, "its_activation_energy_near_300_K_eV": 0.04}}, "hole_capture": {"reaction": "Ca_Al–H_i(-2) + h⁺ → Ca_Al–H_i(-1)", "centre": "attractive", "energy_released_eV": {"HSE06": 5.19, "DD-r²SCAN": 6.32, "HISS": 5.83, "r²SCAN": 4.45}, "barrier_rests_on_an_extended_curve_in": "HSE06, DD-r²SCAN, HISS and r²SCAN", "Marcus's_barrier_eV": {"HSE06": 0.75, "DD-r²SCAN": 1.22, "HISS": 0.9, "r²SCAN": 0.44}, "emitted_light_eV": {"HSE06": 2.7, "DD-r²SCAN": 3.59, "HISS": 3.08, "r²SCAN": 2.07}, "its_width_at_0_K_eV": {"HSE06": 0.86, "DD-r²SCAN": 0.9, "HISS": 0.91, "r²SCAN": 0.82}, "absorbed_light_that_frees_the_carrier_eV": {"HSE06": 7.63, "DD-r²SCAN": 8.97, "HISS": 8.51, "r²SCAN": 6.86}, "doubts_on_the_cross_section": "An attractive centre often captures much faster through its hydrogen-like states.", "direct_multiphonon_cross_section_at_300_K_cm²": {"HSE06": 1.2e-21, "DD-r²SCAN": "under 1e-24", "HISS": 7.5e-23, "r²SCAN": 6.5e-19}, "in_HSE06": {"coupling_eV_per_u½Å": 0.018, "coupling_taken_at": "Ca_Al–H_i(-1)", "Sommerfeld_factor_at_300_K": 31.0, "coefficient_at_300_K_cm³_per_s": 9.7e-15, "cross_section_cm²": {"150 K": 4.7e-22, "450 K": 6.9e-21}, "its_activation_energy_near_300_K_eV": 0.08}}, "agreement_between_methods": {"the_level_lies": {"in the gap's upper half": "HSE06, DD-r²SCAN, HISS and r²SCAN"}, "the_lower_barrier_on_the_curves_is": {"the electron's": "HSE06, DD-r²SCAN, HISS and r²SCAN"}, "the_electron's_capture_is": {"inverted": "HSE06, DD-r²SCAN, HISS and r²SCAN"}, "the_hole's_capture_is": {"inverted": "HSE06, DD-r²SCAN, HISS and r²SCAN"}, "range_of_λ_among_the_hybrids_as_percent_of_its_mean": 9}, "atoms_in_HSE06": {"orbital_that_takes_the_carrier": "By Löwdin's projections at x = 0.5 and one k-point, which can make like atoms differ, it has 50% on H1 (mostly s), 9% on O2 (mostly p), 6% on O3 (mostly p), 6% on O1 (mostly p) and 5% on O4 (mostly p), and 1% on the half of the atoms that is furthest from the defect.", "bonds_and_near_distances_that_change_most_Å_from_-1_to_-2": ["Al2–H1 1.987 → 1.684", "Al1–H1 1.907 → 1.652", "Al2–O14 2.001 → 2.250", "O11–Al1 1.985 → 2.211", "O12–Al1 1.971 → 2.192", "Al2–O13 1.930 → 2.103"], "columns": "atom | place at x = 0, in Å from the defect's middle | move to x = 1, in Å | moments at x = 0 and 1, in μB | Bader charges likewise", "nearest_atoms": ["Ca1 | -1.16 -0.65 0.26 | 0.04 0.01 -0.05 | 0.01 0.00 | 1.53 1.53", "H1 | 1.16 0.65 -0.26 | -0.06 -0.04 0.03 | 0.41 0.00 | -0.08 -0.78", "Al1 | 1.22 0.71 -2.16 | -0.04 -0.02 0.29 | 0.07 0.00 | 2.58 2.57", "O1 | -0.34 1.13 0.95 | -0.12 0.03 0.06 | 0.07 0.00 | -1.67 -1.69", "Al2 | 1.26 0.77 1.72 | -0.01 -0.03 -0.28 | 0.05 0.00 | 2.58 2.57", "O2 | 0.38 -0.75 -1.45 | -0.02 -0.15 -0.08 | 0.08 0.00 | -1.67 -1.70", "O3 | 1.97 -0.79 0.89 | 0.07 -0.11 0.03 | 0.07 0.00 | -1.71 -1.73", "O4 | 0.48 2.27 -1.34 | -0.04 0.08 0.00 | 0.06 0.00 | -1.72 -1.73", "O5 | 2.92 0.62 -1.33 | 0.06 -0.01 -0.01 | 0.06 0.00 | -1.72 -1.73", "O6 | -0.06 -2.29 0.91 | 0.01 -0.01 0.00 | 0.00 0.00 | -1.68 -1.68", "O7 | -3.12 -0.77 0.91 | 0.04 0.01 0.00 | 0.00 0.00 | -1.68 -1.68", "O8 | 2.18 2.16 0.89 | 0.02 0.05 0.00 | 0.04 0.00 | -1.72 -1.73", "O9 | -1.89 0.72 -1.40 | 0.01 0.01 0.01 | 0.00 0.00 | -1.69 -1.69", "O10 | -1.98 -1.96 -1.41 | -0.02 -0.01 -0.01 | 0.00 0.00 | -1.69 -1.69", "O11 | 1.98 -0.53 -3.51 | 0.01 -0.02 0.00 | 0.00 0.00 | -1.73 -1.72", "O12 | 1.95 1.99 -3.47 | 0.01 0.01 0.02 | 0.00 0.00 | -1.73 -1.72", "O13 | 2.68 0.74 3.03 | -0.01 -0.01 -0.03 | 0.00 0.00 | -1.73 -1.73", "O14 | 0.51 2.02 3.09 | -0.02 0.04 0.01 | 0.00 0.00 | -1.73 -1.72"]}, "curves_in_HSE06": {"columns": "x | Q in u½Å | the cell's energy in eV above its own minimum, of Ca_Al–H_i(-1) | of Ca_Al–H_i(-2). Brackets mark a point that the curve leaves out, as one charge's electrons are changing their state there or before it, and a dash one that wasn't obtained.", "points": ["-1.03 | -2.79 | 2.611 | (6.922)", "-0.77 | -2.08 | 1.410 | (5.513)", "-0.51 | -1.38 | 0.609 | 4.263", "-0.25 | -0.69 | 0.147 | 3.100", "0.00 | 0.00 | 0.000 | 2.053", "0.25 | 0.68 | 0.138 | 1.190", "0.50 | 1.36 | 0.541 | 0.544", "0.75 | 2.04 | 1.195 | 0.140", "1.00 | 2.71 | 2.087 | 0.000", "1.25 | 3.40 | 3.205 | 0.152", "1.50 | 4.06 | 4.478 | 0.615", "1.74 | 4.72 | (5.798) | 1.418", "1.99 | 5.39 | – | 2.623"]}, "host_crystal": {"primitive_cell_Å": ["-4.7596 0.0000 0.0000", "2.3798 -4.1219 0.0000", "-2.3798 1.3740 4.3321"], "supercell_matrix": [[-2, -3, -1], [0, 2, -1], [3, 0, -1]], "nearest_image_Å": 12.7, "means_over_directions_in_r²SCAN": {"optical_permittivity": 3.1, "static_permittivity": 10.1, "mean_longitudinal_optical_phonon_meV": 108}, "masses_of_one_band_and_valley_in_HSE06": {"electron": {"density_of_states": 0.38, "harmonic_mean": 0.38}, "hole": {"density_of_states": 2.1, "harmonic_mean": 0.9}}}, "notes_on_the_results": {"notes_with_values_in_HSE06_unless_they_name_another_method": ["Ca_Al–H_i(-1) is never the lowest charge (a negative U), by at least 0.91 eV: 0 and -2 are equal at 5.95 eV from the valence band's edge.", "This Ca_Al–H_i(-2) lies 0.14 eV above the lowest that was found at that charge, and so is metastable. The level between the two charges' lowest states is at 5.04 eV from the valence band's edge.", "In the search for starts this pair at -2 lay above its separated parts at every Fermi level, so there it isn't bound, and would last only while they can't move."]}, "run_times": ["HSE06 relaxation and search for lower electronic states in our DFT code, 4 runs (191 atoms): 20 to 24 s each on one H100.", "HSE06 in our DFT code: both charges' relaxations, the points of both curves, and the searches for lower electronic states (191 atoms): 135 s on one H100.", "HSE06 relaxation of the perfect supercell, and band edges in the primitive cell, in our DFT code (190 atoms): 22 s on one H200.", "HSE06 electron–phonon couplings with the band edges in our DFT code (191 atoms): 107 s on one H100.", "DD-r²SCAN in our DFT code: both charges' relaxations, the points of both curves, and the searches for lower electronic states (191 atoms): 180 s on one H100.", "DD-r²SCAN relaxation of the perfect supercell, and band edges in the primitive cell, in our DFT code (190 atoms): 14 s on one H200.", "HISS in our DFT code: both charges' relaxations, the points of both curves, and the searches for lower electronic states (191 atoms): 267 s on one H100.", "HISS relaxation of the perfect supercell, and band edges in the primitive cell, in our DFT code (190 atoms): 28 s on one H200.", "r²SCAN in our DFT code: both charges' relaxations, the points of both curves, and the searches for lower electronic states (191 atoms): 587 s on 32 vCPUs (AMD EPYC 9755).", "r²SCAN relaxation of the perfect supercell, and band edges in the primitive cell, in our DFT code (190 atoms): 12 s on 32 vCPUs (AMD EPYC)."]}